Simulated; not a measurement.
{"formula": "Rh3In2Sb", "space_group": "Cmcm", "property": "Bader charges", "method": {"name": "r²SCAN, with Bader's analysis of the density", "program": "our DFT code", "known_error": "In our tests on over 100 crystals, our DFT code's and VASP's mean charges of an element differed by 0.01 e in the median, and by about 0.3 e at most, in perchlorates, where our DFT code's match a calculation with all the electrons."}, "notes": ["A Bader charge is not an oxidation state: in a salt it's usually smaller, and in an alloy it also counts how the atoms share the space.", "Our own script averages the atoms' charges, and gives any maximum of the density on a bond between two like atoms of a non-metal or metalloid to those atoms.", "Electrons between the atoms, as in an electride, count as an atom's unless the density has a maximum there.", "The values leave out spin–orbit coupling."], "values": {"mean_charges_e": {"Rh": -0.63, "In": 0.66, "Sb": 0.56}, "mean_basin_volumes_Å3": {"Rh": 19.6, "In": 18.4, "Sb": 19.1}}, "structure": {"cell": {"a": 11.653, "b": 6.75, "c": 5.839}, "sites": [["Rh", "4a", 0, 0, 0], ["Rh", "8e", 0.3513, 0, 0], ["In", "8g", 0.1755, 0.1604, 0.25], ["Sb", "4c", 0, 0.6838, 0.25]], "relaxed_in": "r²SCAN", "starting_structure": "a calculated one from the Alexandria database"}, "ground_state": {"method": "r²SCAN", "program": "our DFT code", "energy_above_hull_meV_per_atom": 111, "magnetic_order": "none"}, "run_times": {"this_property": ["Our DFT code, r²SCAN single point with Bader charges (12 atoms, 360 k-points): 80 s on 4 vCPUs (Intel Xeon)."]}}